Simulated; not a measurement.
{"formula": "BaMn(PO4)2", "space_group": "C2/m", "property": "electric field gradients and quadrupole couplings", "method": {"name": "r²SCAN+U (U = 1.7 eV on Mn)", "program": "dft", "known_error": "In our tests on 74 crystals, none a known magnet or with a U, 83 quadrupole couplings lay typically 10% from the measured ones, but small ones can be far off, and in four salts with nearly degenerate d orbitals Fe's Mössbauer splittings were mostly 1.6 to 3 times too large."}, "notes": ["The gradients are for atoms at rest. Vzz is the tensor's principal value of largest size. A coupling is the size of eQVzz/h, for the isotope's tabulated quadrupole moment Q (Stone, IAEA, INDC(NDS)-0833, 2021). A site's number counts its element's sites in the structure's order.", "The gradients are those of the magnetic state, whose order, uneven filling of the orbitals or slight distortion can give a site a gradient or an asymmetry that the structure's symmetry forbids. Where it makes a site's atoms differ, the largest is given. An NQR line leaves out the hyperfine field of that order, which would split it.", "The remaining notes are on the crystal's structure and ground state.", "In our tests on oxides, the gap in r²SCAN with a U missed measured ones by 0.5 eV on average, and was about as often too wide as too narrow.", "r²SCAN+U can choose the wrong magnetic order, or give one to a crystal that really has none."], "structure": {"cell": {"a": 7.984, "b": 5.127, "c": 7.693, "beta": 95.08}, "sites": [["Ba", "2a", 0, 0, 0], ["Mn", "2c", 0, 0, 0.5], ["P", "4i", 0.3703, 0, 0.6955], ["O", "4i", 0.2313, 0, 0.5466], ["O", "4i", 0.3175, 0, 0.8798], ["O", "8j", 0.0172, 0.2546, 0.3227]], "relaxed_in": "r²SCAN+U (U = 1.7 eV on Mn)", "starting_structure": "a calculated one, made by putting other elements into a structure from the Materials Project or the Crystallography Open Database and relaxing it with the learned potential PET-OMat"}, "values": {"sites": {"Ba": {"Vzz_1e21_V_per_m2": -11.9, "asymmetry": 0.24, "isotope": "137Ba", "quadrupole_coupling_size_MHz": 68.2, "highest_NQR_line_MHz": 34.4}, "Mn": {"Vzz_1e21_V_per_m2": -2.38, "asymmetry": 0.21, "Vzz_axis": "towards a neighbouring O", "isotope": "55Mn", "quadrupole_coupling_size_MHz": 19.0, "highest_NQR_line_MHz": 5.64}, "P": {"Vzz_1e21_V_per_m2": -2.38, "asymmetry": 0.14}, "O1": {"Vzz_1e21_V_per_m2": 11.7, "asymmetry": 0.44, "isotope": "17O", "quadrupole_coupling_size_MHz": 7.26, "highest_NQR_line_MHz": 2.1}, "O2": {"Vzz_1e21_V_per_m2": 7.71, "asymmetry": 0.06, "isotope": "17O", "quadrupole_coupling_size_MHz": 4.77, "highest_NQR_line_MHz": 1.43}, "O3": {"Vzz_1e21_V_per_m2": 10.6, "asymmetry": 0.56, "isotope": "17O", "quadrupole_coupling_size_MHz": 6.58, "highest_NQR_line_MHz": 1.87}}}, "ground_state": {"method": "r²SCAN+U", "program": "dft", "energy_above_hull_meV_per_atom": 0, "magnetic_order": "antiferromagnetic"}, "notes_on_the_results": {"notes": ["By Löwdin's projections, Mn's d orbitals hold 4.88 electrons, and dxy + dx²−y² − (dxz + dyz)/2 − dz² is 0.00, with z along the axis of Vzz. These counts move charge from anions to cations, so they compare only between sites with like neighbours, and to about 0.03 electron. A positive imbalance makes Vzz more positive, but uneven p orbitals, which aren't counted, often outweigh it."]}, "run_times": {"this_property": ["r²SCAN+U single point with electric field gradients (24 atoms, 128 k-points, spin-polarised): 28 s on 16 vCPUs (AMD EPYC).", "r²SCAN+U single point (24 atoms, 128 k-points, spin-polarised): 35 s on 16 vCPUs (AMD EPYC).", "Together these used 17 vCPU-minutes."]}}